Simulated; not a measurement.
{"film": "amorphous InGaZnO₄", "defect": "one added H", "method": "Plane-wave PAW DFT in VASP 6.6.1, with the potentials In_d, Ga_d_GW, Zn, O and H, at 450 eV, in a periodic amorphous cell of about 72 metal atoms, made self-consistent at the one k-point (¼, ¼, ¼). Each run begins with a rough one in PBEsol, which in a charged cell gives a BRMIX warning, as it starts from neutral atoms. Every run is a single point at a structure that r²SCAN relaxed in our DFT code, in a cell that a learned potential had quenched. A defect's structure is a minimum from a search about one site. It needn't be the lowest there, nor its charge the stable one. The cell has one defect for about 100 O, and a uniform background cancels any charge. Its O are matched to the perfect film's by the least movement, which also names any vacant site, and a distance from the defect is from the nearest of that site and its H. r²SCAN and LAK are meta-GGAs, and HSE06 is a screened hybrid. A quadrupole coupling, as NMR sees it, is C_Q = eQV_zz/h, where V_zz is the largest principal value in size of the electric field gradient at the nucleus, with the atoms at rest and no spin. η is that tensor's asymmetry, from 0 to 1, and near 1 the sign of C_Q means little. Q is 2.85783 for ²H, −25.58 for ¹⁷O, 772 for ¹¹⁵In, 107 for ⁷¹Ga and 122 for ⁶⁷Zn, in mb (Pyykkö, Mol. Phys. 116, 1328, 2018), the last good to 8%. The cores are frozen, so their polarisation is left out. The atoms described are any H, any hydroxyl's O, the nearest metal to any H on metal and, where electrons are trapped, the nearby metal or pair of metals whose spheres gain most s electrons in r²SCAN. Beside an H, those must also match the metals that hold the electrons in our DFT code. If that leaves no O or no metal, the most changed one is added, which is that within 4 Å whose 1s level the defect moves most, up or down. In, Ga and Zn count as bonded to O within 2.65, 2.35 and 2.5 Å, and to H within 2.45, 2.2 and 2.25, and H to O within 1.3.", "film's_making": "The film is modelled by 8 cubic, periodic and stoichiometric cells of 168 atoms, with no surface and no hydrogen of their own. A learned potential cooled each from a melt, at 10 K/ps from 1,900 to 700 K, at no pressure. r²SCAN relaxed the cells to zero pressure, though a cube keeps a shear stress of about 1 GPa, and aged them: it put a vacancy (neutral, and +2) or a proton at each O, or a hydride beside each metal atom, relaxed, undid that and relaxed again, and kept any form that was over 0.04 eV lower with no O–O or metal–metal bond. A wider search can still find lower ones. A sputtered or ALD film isn't made so, and its structure may differ.", "known_errors": "Against PySCF's r²SCAN with all electrons in 11 small molecules, the gradients at In, Ga and Zn were on average 10 to 12% too small with the usual potentials, and 2 to 4% with semicore ones, which free the next s and p shells. With either they were about 4% too small at O, and 3% too large at H. In four cells of amorphous InGaZnO₄, semicore potentials raised In's by 10%, Ga's by 9% and Zn's by 4%. No value here is corrected for that. In five defects' cells with the usual potentials, a cutoff of 600 eV or four k-points moved an element's in r²SCAN by under 1% on average. No larger cell was tried, and no second code has repeated a film.", "lab_check": "Against seven measured couplings of Zn, Ga and O in crystalline oxides and hydroxides, r²SCAN's median miss was 20%, which misses our bar of 15%, LAK's 20% and HSE06's 18%. r²SCAN's were 20 to 26% too small at three Ga, 43% at the one Zn, and up to 17% too large at three O. With semicore potentials, which we tried afterwards, its median miss was 18%. We found none at In or H, or in a film.", "series": "Quadrupole couplings: added H atoms in amorphous InGaZnO₄", "cell": {"name": "cell 2, site 89", "atoms_with_no_defect": "In24 Ga24 Zn24 O96", "side_Å": 12.93, "film's_density_g/cm³": 5.84}, "charge": "−1", "hydrogen_is": "H on metal", "atoms_within_4_Å_of_the_defect_or_described_below,_by_their_numbers_in_this_cell,_xyz_in_Å": "H 168: 0.00 0.00 0.00; Ga 40: 0.55 0.43 -1.43; Zn 65: -0.29 -1.85 0.74; O 141: -0.33 -0.53 2.46; O 103: -1.12 1.08 -2.12; O 123: 1.38 -1.14 -2.01; O 156: 1.66 -1.94 1.01; O 85: -1.53 2.06 1.05; Ga 30: -2.05 1.83 -0.68; O 89: 2.03 1.54 -1.43; O 110: 1.38 2.34 1.19; O 114: -1.60 -2.49 -0.53; In 19: -0.03 1.60 2.56; Ga 35: 2.83 -1.39 -0.85; In 23: 3.11 1.26 1.52; O 131: -3.56 0.74 -0.69; O 118: 3.74 -0.17 0.19; In 1: 1.65 -1.45 3.14; O 132: -1.69 -2.78 2.11; Ga 47: -1.87 -1.28 3.17; O 165: 2.07 0.70 3.27; Zn 51: -1.38 -2.85 -2.37", "about_this_form": ["A wider search in r²SCAN has since found a lower form at this site and charge.", "This form came from a search for H on metal, which usually isn't the lowest at this charge: in r²SCAN a hydroxyl beside a metal–metal bond is often lower.", "The film doesn't go back once this defect is undone, so its changes include a lasting rearrangement."], "nuclei": [{"nucleus": "²H of atom 168", "is": "an H on metal", "neighbours_(and_how_many_O_each_metal_has)": "Ga at 1.60 Å (3 O), Zn at 2.01 Å (4 O); nearest O at 2.53 and 2.63 Å", "C_Q_MHz": {"r²SCAN": 0.07, "LAK": 0.072, "HSE06": 0.071}, "η": {"r²SCAN": 0.14, "LAK": 0.14, "HSE06": 0.15}}, {"nucleus": "¹⁷O of atom 103", "is": "the most changed O within 4 Å", "neighbours_(and_how_many_O_each_metal_has)": "Ga at 1.87 Å (4 O), Ga at 1.92 Å (3 O), In at 2.32 Å (6 O)", "from_the_defect_Å": 2.63, "in_the_perfect_film": "Ga at 1.81 Å (4 O), Ga at 1.84 Å (4 O), In at 2.38 Å (6 O)", "moved_from_there_Å": 0.21, "in_the_perfect_film_in_r²SCAN": {"C_Q_MHz": 5.19, "η": 0.64}, "C_Q_MHz": {"r²SCAN": 5.15, "LAK": 4.89, "HSE06": 5.33}, "η": {"r²SCAN": 0.45, "LAK": 0.48, "HSE06": 0.44}}, {"nucleus": "⁷¹Ga of atom 40", "is": "the nearest metal to an H on metal", "neighbours": "O at 1.85, 1.87 and 1.92 Å; H at 1.60 Å; nearest metal Ga at 2.97 Å", "from_the_defect_Å": 1.6, "in_the_perfect_film": "O at 1.82, 1.84, 1.84 and 1.87 Å; nearest metal Ga at 3.08 Å", "moved_from_there_Å": 0.67, "in_the_perfect_film_in_r²SCAN": {"C_Q_MHz": 25.8, "η": 0.17}, "C_Q_MHz": {"r²SCAN": -18.0, "LAK": -17.8, "HSE06": -18.3}, "η": {"r²SCAN": 0.63, "LAK": 0.62, "HSE06": 0.64}}], "other_atoms_within_4_Å": {"columns": "the atom (and its neighbours), its distance from the defect in Å, C_Q in MHz in the perfect film in r²SCAN, the same here in r²SCAN, LAK and HSE06, and η here in r²SCAN", "rows": ["Zn 65 (4 O and 1 H, was 4 O) 2.01 -31.8 -27.5 -27.8 -28.7 0.69", "O 141 (In2GaZn) 2.53 -2.20 2.44 2.33 2.56 0.96", "O 123 (Ga2Zn) 2.69 4.74 5.35 5.15 5.48 0.26", "O 156 (InGaZn2) 2.75 -2.79 -2.48 -2.40 -2.62 0.78", "O 85 (In2Ga) 2.77 3.72 4.32 3.92 4.60 0.65", "Ga 30 (4 O) 2.83 -16.4 -17.2 -17.2 -18.0 0.23", "O 89 (Ga2Zn) 2.93 4.15 -4.12 -3.99 -4.23 0.98", "O 110 (In2Ga) 2.97 5.23 5.84 5.46 6.07 0.45", "O 114 (GaZn2) 3.00 4.85 4.51 4.07 4.76 0.16", "In 19 (6 O) 3.02 -159 -210 -208 -221 0.66", "Ga 35 (5 O) 3.26 23.1 24.6 24.9 25.4 0.19", "In 23 (5 O) 3.69 -164 -165 -162 -174 0.59", "O 131 (In2GaZn) 3.70 1.75 2.29 2.07 2.41 0.77", "O 118 (In2Ga, was In2GaZn) 3.75 2.47 4.91 4.60 5.14 0.33", "In 1 (6 O, was 5 O) 3.83 304 232 229 247 0.72", "O 132 (Ga2Zn2, was Ga2Zn) 3.88 4.26 2.32 2.16 2.39 0.90", "Ga 47 (4 O) 3.90 8.6 -11.0 -11.0 -11.5 0.32", "O 165 (In4) 3.94 -2.32 -2.76 -2.68 -2.82 0.45", "Zn 51 (4 O) 3.96 31.1 30.2 30.8 30.8 0.60"]}, "run_times": ["r²SCAN ground state, with core levels and field gradients, in VASP, 2 runs (168 to 169 atoms): 774 to 1,333 s each on 16 vCPUs (AMD EPYC).", "LAK ground state, with core levels and field gradients, in VASP (169 atoms): 881 s on 16 vCPUs (Intel Xeon).", "HSE06 ground state, with core levels and field gradients, in VASP (169 atoms): 5,368 s on 16 vCPUs (AMD EPYC)."]}